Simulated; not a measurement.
{"formula": "La3BiSe6", "space_group": "Cmc2_1", "property": "band gap", "method": {"name": "HSE06, without phonons or spin–orbit coupling, but for the values that name the coupling", "program": "dft", "known_error": "In our tests on 56 compounds of Tl, Pb or Bi, HSE06 without spin–orbit coupling missed the measured gap by 0.5 eV on average, and was usually too wide."}, "notes": ["The change that spin–orbit coupling makes to the gap is from HSE06 made self-consistent with it.", "HSE06's band edges weren't searched for again with the coupling, so its gap with that may really be narrower.", "In our tests on 16 gaps under 4 eV, HSE06 with the coupling was 0.2 eV narrower than measured on average, and it can be 1 eV narrower in an ionic crystal.", "Coordinates of k are in the reciprocal axes of the conventional cell."], "caution": "The crystal's structure or ground state is in some doubt; see the notes after the results.", "structure": {"cell": {"a": 11.533, "b": 14.451, "c": 7.329}, "sites": [["La", "4a", 0, 0.0972, 0], ["La", "8b", 0.185, 0.3992, 0.0965], ["Bi", "4a", 0, 0.324, 0.6147], ["Se", "4a", 0, 0.2675, 0.2442], ["Se", "4a", 0, 0.4919, 0.855], ["Se", "8b", 0.1645, 0.0303, 0.2957], ["Se", "8b", 0.1686, 0.2369, 0.8104]], "relaxed_in": "r²SCAN+rVV10", "starting_structure": "a calculated one from the Alexandria database"}, "values": {"band_gap_eV": 2.03, "gap_type": "indirect, but nearly direct", "valence_top_at": "zone-boundary point k = (0.5, 0.5, 0)", "conduction_bottom_at": "zone-boundary point k = (0, 1, 0)", "least_direct_gap_eV": 2.04, "least_direct_gap_at": "zone-boundary point k = (0, 1, 0)", "band_gap_with_spin_orbit_eV": 1.7, "least_direct_gap_with_spin_orbit_eV": 1.72}, "ground_state": {"method": "r²SCAN+rVV10", "program": "dft", "energy_above_hull_meV_per_atom": 58, "band_gap_eV": 1.61, "band_gap_with_spin_orbit_eV": 1.34, "magnetic_order": "none"}, "notes_on_the_results": {"notes": ["The remaining notes are on the crystal's structure and ground state.", "The ground state's band edges weren't searched for again with spin–orbit coupling, so its gap with that may be too wide."]}, "run_times": {"this_property": ["HSE06 single point with band energies (20 atoms, 16 k-points, bands at 3 k-points): 37 s on 32 vCPUs (AMD EPYC).", "HSE06 single point with band energies (20 atoms, 8 k-points, bands at 2 k-points): 38 s on 16 vCPUs (AMD EPYC).", "HSE06+SOC single point with band energies (20 atoms, 8 k-points, bands at 2 k-points): 3.0 min on 32 vCPUs (AMD EPYC).", "Together these used 2.1 vCPU-hours."]}}